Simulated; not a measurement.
{"series": "A molecule breaks one of a surface atom's bonds (the etchant: HF; the proton's relay: none; the surface: Si₀.₅Ge₀.₅(100)-(2×1), with one H on each dimer atom; the site: 6; the atom's end groups: H; the atom's bonds to the solid: 3; the kind of bond: one to the solid)", "what_changes": "the bond", "about": "These values are gathered from the members' own records, and the series may have further members that aren't given here. A pair of members is compared in the methods that have both. The methods disagree on it if two put it in opposite orders, each by more than any stated margin, and it's otherwise too close to tell if one is within that margin. Signs are counted likewise. A percentage is null where the mean size is within the margin. Agreement between methods doesn't show that they're right.", "quantities": [{"quantity": "the barrier from the lowest earlier minimum on the surface to the saddle, in eV", "methods_and_checks": ["Plane-wave PAW DFT on slabs in VASP 6.6.1, with no zero-point terms. A learned potential proposed the structures, r²SCAN+rVV10 converged them, and any other method is a single point on those. Where 17 saddles from the same search were set against experiments, mostly for small molecules on silicon and metals, r²SCAN+rVV10's energy from the gas was off by 0.38 eV on average (70% of their mean size), and too low in 16. Against seven measured activation energies of eliminations from silanes, halodisilanes and germanes in the gas, r²SCAN+rVV10 with zero-point terms was off by 0.18 eV on average (8%), and missed our mark on the changes between like reactions (0.28 eV off, or about 100% of their mean size). On those molecules ωB97M-V (7%) and CCSD(T) (5%) met our marks. The highest step of one atom's removal didn't predict the measured activation energies of eight whole etches of Si and SiO₂, and missed our mark. Three of those, all by halogens or their atoms, had a stage for which no path to a stable product was found, and the other five were off by 0.8 eV on average (about 80%). These checks, and any counts of repeated searches, are from calculations in our DFT code, another code. The quickest 26 of 28 steps that were searched afresh in both codes had the same sort of outcome, though in one a search found only a part of the path. Their r²SCAN+rVV10 barriers and other energies differed by a mean 0.018 eV (under 2%), and by at most 0.05 eV but for two reaction energies (0.13 and 0.28 eV), whose searches probably found different products. The other 2 weren't compared. RPBE has no dispersion term, so can put a state that dispersion binds, as it does a large adsorbed molecule, far too high. The methods' agreement is therefore also counted without it. A value “on a cluster” is a hybrid's on the slab, corrected to the named method on a cluster that is cut from it, and so isn't independent of that hybrid's."], "members": [{"member": "to *GeH (a dimer bond)", "note": "Its own record lists a doubt.", "r²SCAN+rVV10": 1.45, "HSE06-D3(BJ)": 1.53, "rev-vdW-DF2": 1.32, "RPBE": 1.4, "ωB97M-V on a cluster": 1.57}, {"member": "to *Si (a back bond)", "note": "Its own record lists a doubt.", "r²SCAN+rVV10": 1.59, "HSE06-D3(BJ)": 1.77, "rev-vdW-DF2": 1.48, "RPBE": 1.64, "ωB97M-V on a cluster": 1.81}], "agreement": {"margin": 0.03, "all methods but RPBE and ωB97M-V on a cluster": {"on_each_member's_sign": {"agree": 2, "disagree": 0}, "on_each_pair's_order": {"agree": 1, "disagree": 0}}, "all methods": {"on_each_member's_sign": {"agree": 2, "disagree": 0}, "on_each_pair's_order": {"agree": 1, "disagree": 0}}, "HSE06-D3(BJ) against r²SCAN+rVV10": {"on_each_member's_sign": {"agree": 2, "disagree": 0}, "on_each_pair's_order": {"agree": 1, "disagree": 0}, "mean_difference": 0.13, "mean_absolute_difference_as_percent_of_the_mean_size": 8.6, "mean_absolute_difference_in_changes_between_members_as_percent_of_their_mean_size": 71.4}, "rev-vdW-DF2 against r²SCAN+rVV10": {"on_each_member's_sign": {"agree": 2, "disagree": 0}, "on_each_pair's_order": {"agree": 1, "disagree": 0}, "mean_difference": -0.12, "mean_absolute_difference_as_percent_of_the_mean_size": 7.9, "mean_absolute_difference_in_changes_between_members_as_percent_of_their_mean_size": 14.3}, "RPBE against r²SCAN+rVV10": {"on_each_member's_sign": {"agree": 2, "disagree": 0}, "on_each_pair's_order": {"agree": 1, "disagree": 0}, "mean_difference": 0.0, "mean_absolute_difference_as_percent_of_the_mean_size": 3.3, "mean_absolute_difference_in_changes_between_members_as_percent_of_their_mean_size": 71.4}, "ωB97M-V on a cluster against r²SCAN+rVV10": {"on_each_member's_sign": {"agree": 2, "disagree": 0}, "on_each_pair's_order": {"agree": 1, "disagree": 0}, "mean_difference": 0.17, "mean_absolute_difference_as_percent_of_the_mean_size": 11.2, "mean_absolute_difference_in_changes_between_members_as_percent_of_their_mean_size": 71.4}}}, {"quantity": "the largest rise on the whole way from the reactants to the products, any desorption included, in eV", "methods_and_checks": ["Plane-wave PAW DFT on slabs in VASP 6.6.1, with no zero-point terms. A learned potential proposed the structures, r²SCAN+rVV10 converged them, and any other method is a single point on those. Where 17 saddles from the same search were set against experiments, mostly for small molecules on silicon and metals, r²SCAN+rVV10's energy from the gas was off by 0.38 eV on average (70% of their mean size), and too low in 16. Against seven measured activation energies of eliminations from silanes, halodisilanes and germanes in the gas, r²SCAN+rVV10 with zero-point terms was off by 0.18 eV on average (8%), and missed our mark on the changes between like reactions (0.28 eV off, or about 100% of their mean size). On those molecules ωB97M-V (7%) and CCSD(T) (5%) met our marks. The highest step of one atom's removal didn't predict the measured activation energies of eight whole etches of Si and SiO₂, and missed our mark. Three of those, all by halogens or their atoms, had a stage for which no path to a stable product was found, and the other five were off by 0.8 eV on average (about 80%). These checks, and any counts of repeated searches, are from calculations in our DFT code, another code. The quickest 26 of 28 steps that were searched afresh in both codes had the same sort of outcome, though in one a search found only a part of the path. Their r²SCAN+rVV10 barriers and other energies differed by a mean 0.018 eV (under 2%), and by at most 0.05 eV but for two reaction energies (0.13 and 0.28 eV), whose searches probably found different products. The other 2 weren't compared. RPBE has no dispersion term, so can put a state that dispersion binds, as it does a large adsorbed molecule, far too high. The methods' agreement is therefore also counted without it. A value “on a cluster” is a hybrid's on the slab, corrected to the named method on a cluster that is cut from it, and so isn't independent of that hybrid's."], "members": [{"member": "to *GeH (a dimer bond)", "note": "Its own record lists a doubt.", "r²SCAN+rVV10": 1.45, "HSE06-D3(BJ)": 1.53, "rev-vdW-DF2": 1.32, "RPBE": 1.4, "ωB97M-V on a cluster": 1.57}, {"member": "to *Si (a back bond)", "note": "Its own record lists a doubt.", "r²SCAN+rVV10": 1.59, "HSE06-D3(BJ)": 1.77, "rev-vdW-DF2": 1.48, "RPBE": 1.64, "ωB97M-V on a cluster": 1.81}], "agreement": {"margin": 0.03, "all methods but RPBE and ωB97M-V on a cluster": {"on_each_member's_sign": {"agree": 2, "disagree": 0}, "on_each_pair's_order": {"agree": 1, "disagree": 0}}, "all methods": {"on_each_member's_sign": {"agree": 2, "disagree": 0}, "on_each_pair's_order": {"agree": 1, "disagree": 0}}, "HSE06-D3(BJ) against r²SCAN+rVV10": {"on_each_member's_sign": {"agree": 2, "disagree": 0}, "on_each_pair's_order": {"agree": 1, "disagree": 0}, "mean_difference": 0.13, "mean_absolute_difference_as_percent_of_the_mean_size": 8.6, "mean_absolute_difference_in_changes_between_members_as_percent_of_their_mean_size": 71.4}, "rev-vdW-DF2 against r²SCAN+rVV10": {"on_each_member's_sign": {"agree": 2, "disagree": 0}, "on_each_pair's_order": {"agree": 1, "disagree": 0}, "mean_difference": -0.12, "mean_absolute_difference_as_percent_of_the_mean_size": 7.9, "mean_absolute_difference_in_changes_between_members_as_percent_of_their_mean_size": 14.3}, "RPBE against r²SCAN+rVV10": {"on_each_member's_sign": {"agree": 2, "disagree": 0}, "on_each_pair's_order": {"agree": 1, "disagree": 0}, "mean_difference": 0.0, "mean_absolute_difference_as_percent_of_the_mean_size": 3.3, "mean_absolute_difference_in_changes_between_members_as_percent_of_their_mean_size": 71.4}, "ωB97M-V on a cluster against r²SCAN+rVV10": {"on_each_member's_sign": {"agree": 2, "disagree": 0}, "on_each_pair's_order": {"agree": 1, "disagree": 0}, "mean_difference": 0.17, "mean_absolute_difference_as_percent_of_the_mean_size": 11.2, "mean_absolute_difference_in_changes_between_members_as_percent_of_their_mean_size": 71.4}}}, {"quantity": "the saddle's energy from the gas, in eV", "methods_and_checks": ["Plane-wave PAW DFT on slabs in VASP 6.6.1, with no zero-point terms. A learned potential proposed the structures, r²SCAN+rVV10 converged them, and any other method is a single point on those. Where 17 saddles from the same search were set against experiments, mostly for small molecules on silicon and metals, r²SCAN+rVV10's energy from the gas was off by 0.38 eV on average (70% of their mean size), and too low in 16. Against seven measured activation energies of eliminations from silanes, halodisilanes and germanes in the gas, r²SCAN+rVV10 with zero-point terms was off by 0.18 eV on average (8%), and missed our mark on the changes between like reactions (0.28 eV off, or about 100% of their mean size). On those molecules ωB97M-V (7%) and CCSD(T) (5%) met our marks. The highest step of one atom's removal didn't predict the measured activation energies of eight whole etches of Si and SiO₂, and missed our mark. Three of those, all by halogens or their atoms, had a stage for which no path to a stable product was found, and the other five were off by 0.8 eV on average (about 80%). These checks, and any counts of repeated searches, are from calculations in our DFT code, another code. The quickest 26 of 28 steps that were searched afresh in both codes had the same sort of outcome, though in one a search found only a part of the path. Their r²SCAN+rVV10 barriers and other energies differed by a mean 0.018 eV (under 2%), and by at most 0.05 eV but for two reaction energies (0.13 and 0.28 eV), whose searches probably found different products. The other 2 weren't compared. RPBE has no dispersion term, so can put a state that dispersion binds, as it does a large adsorbed molecule, far too high. The methods' agreement is therefore also counted without it. A value “on a cluster” is a hybrid's on the slab, corrected to the named method on a cluster that is cut from it, and so isn't independent of that hybrid's."], "members": [{"member": "to *GeH (a dimer bond)", "note": "Its own record lists a doubt.", "r²SCAN+rVV10": 1.21, "HSE06-D3(BJ)": 1.34, "rev-vdW-DF2": 1.11, "RPBE": 1.42, "ωB97M-V on a cluster": 1.37}, {"member": "to *Si (a back bond)", "note": "Its own record lists a doubt.", "r²SCAN+rVV10": 1.35, "HSE06-D3(BJ)": 1.58, "rev-vdW-DF2": 1.26, "RPBE": 1.67, "ωB97M-V on a cluster": 1.61}], "agreement": {"margin": 0.03, "all methods but RPBE and ωB97M-V on a cluster": {"on_each_member's_sign": {"agree": 2, "disagree": 0}, "on_each_pair's_order": {"agree": 1, "disagree": 0}}, "all methods": {"on_each_member's_sign": {"agree": 2, "disagree": 0}, "on_each_pair's_order": {"agree": 1, "disagree": 0}}, "HSE06-D3(BJ) against r²SCAN+rVV10": {"on_each_member's_sign": {"agree": 2, "disagree": 0}, "on_each_pair's_order": {"agree": 1, "disagree": 0}, "mean_difference": 0.18, "mean_absolute_difference_as_percent_of_the_mean_size": 14.1, "mean_absolute_difference_in_changes_between_members_as_percent_of_their_mean_size": 71.4}, "rev-vdW-DF2 against r²SCAN+rVV10": {"on_each_member's_sign": {"agree": 2, "disagree": 0}, "on_each_pair's_order": {"agree": 1, "disagree": 0}, "mean_difference": -0.095, "mean_absolute_difference_as_percent_of_the_mean_size": 7.4, "mean_absolute_difference_in_changes_between_members_as_percent_of_their_mean_size": 7.1}, "RPBE against r²SCAN+rVV10": {"on_each_member's_sign": {"agree": 2, "disagree": 0}, "on_each_pair's_order": {"agree": 1, "disagree": 0}, "mean_difference": 0.265, "mean_absolute_difference_as_percent_of_the_mean_size": 20.7, "mean_absolute_difference_in_changes_between_members_as_percent_of_their_mean_size": 78.6}, "ωB97M-V on a cluster against r²SCAN+rVV10": {"on_each_member's_sign": {"agree": 2, "disagree": 0}, "on_each_pair's_order": {"agree": 1, "disagree": 0}, "mean_difference": 0.21, "mean_absolute_difference_as_percent_of_the_mean_size": 16.4, "mean_absolute_difference_in_changes_between_members_as_percent_of_their_mean_size": 71.4}}}, {"quantity": "the adsorption energy, in eV", "methods_and_checks": ["Plane-wave PAW DFT on slabs in VASP 6.6.1, with no zero-point terms. A learned potential proposed the structures, r²SCAN+rVV10 converged them, and any other method is a single point on those. Where 17 saddles from the same search were set against experiments, mostly for small molecules on silicon and metals, r²SCAN+rVV10's energy from the gas was off by 0.38 eV on average (70% of their mean size), and too low in 16. Against seven measured activation energies of eliminations from silanes, halodisilanes and germanes in the gas, r²SCAN+rVV10 with zero-point terms was off by 0.18 eV on average (8%), and missed our mark on the changes between like reactions (0.28 eV off, or about 100% of their mean size). On those molecules ωB97M-V (7%) and CCSD(T) (5%) met our marks. The highest step of one atom's removal didn't predict the measured activation energies of eight whole etches of Si and SiO₂, and missed our mark. Three of those, all by halogens or their atoms, had a stage for which no path to a stable product was found, and the other five were off by 0.8 eV on average (about 80%). These checks, and any counts of repeated searches, are from calculations in our DFT code, another code. The quickest 26 of 28 steps that were searched afresh in both codes had the same sort of outcome, though in one a search found only a part of the path. Their r²SCAN+rVV10 barriers and other energies differed by a mean 0.018 eV (under 2%), and by at most 0.05 eV but for two reaction energies (0.13 and 0.28 eV), whose searches probably found different products. The other 2 weren't compared. RPBE has no dispersion term, so can put a state that dispersion binds, as it does a large adsorbed molecule, far too high. The methods' agreement is therefore also counted without it. A value “on a cluster” is a hybrid's on the slab, corrected to the named method on a cluster that is cut from it, and so isn't independent of that hybrid's."], "members": [{"member": "to *GeH (a dimer bond)", "note": "Its own record lists a doubt.", "r²SCAN+rVV10": -0.24, "HSE06-D3(BJ)": -0.2, "rev-vdW-DF2": -0.21, "RPBE": 0.02, "ωB97M-V on a cluster": -0.2}, {"member": "to *Si (a back bond)", "note": "Its own record lists a doubt.", "r²SCAN+rVV10": -0.24, "HSE06-D3(BJ)": -0.2, "rev-vdW-DF2": -0.21, "RPBE": 0.02, "ωB97M-V on a cluster": -0.2}], "agreement": {"margin": 0.03, "all methods but RPBE and ωB97M-V on a cluster": {"on_each_member's_sign": {"agree": 2, "disagree": 0}, "on_each_pair's_order": {"agree": 0, "disagree": 0, "too_close_to_tell": 1}}, "all methods": {"on_each_member's_sign": {"agree": 0, "disagree": 0, "too_close_to_tell": 2}, "on_each_pair's_order": {"agree": 0, "disagree": 0, "too_close_to_tell": 1}}, "HSE06-D3(BJ) against r²SCAN+rVV10": {"on_each_member's_sign": {"agree": 2, "disagree": 0}, "on_each_pair's_order": {"agree": 0, "disagree": 0, "too_close_to_tell": 1}, "mean_difference": 0.04, "mean_absolute_difference_as_percent_of_the_mean_size": 16.7, "mean_absolute_difference_in_changes_between_members_as_percent_of_their_mean_size": null}, "rev-vdW-DF2 against r²SCAN+rVV10": {"on_each_member's_sign": {"agree": 2, "disagree": 0}, "on_each_pair's_order": {"agree": 0, "disagree": 0, "too_close_to_tell": 1}, "mean_difference": 0.03, "mean_absolute_difference_as_percent_of_the_mean_size": 12.5, "mean_absolute_difference_in_changes_between_members_as_percent_of_their_mean_size": null}, "RPBE against r²SCAN+rVV10": {"on_each_member's_sign": {"agree": 0, "disagree": 0, "too_close_to_tell": 2}, "on_each_pair's_order": {"agree": 0, "disagree": 0, "too_close_to_tell": 1}, "mean_difference": 0.26, "mean_absolute_difference_as_percent_of_the_mean_size": 108.3, "mean_absolute_difference_in_changes_between_members_as_percent_of_their_mean_size": null}, "ωB97M-V on a cluster against r²SCAN+rVV10": {"on_each_member's_sign": {"agree": 2, "disagree": 0}, "on_each_pair's_order": {"agree": 0, "disagree": 0, "too_close_to_tell": 1}, "mean_difference": 0.04, "mean_absolute_difference_as_percent_of_the_mean_size": 16.7, "mean_absolute_difference_in_changes_between_members_as_percent_of_their_mean_size": null}}}, {"quantity": "the reaction energy, in eV", "methods_and_checks": ["Plane-wave PAW DFT on slabs in VASP 6.6.1, with no zero-point terms. A learned potential proposed the structures, r²SCAN+rVV10 converged them, and any other method is a single point on those. Where 17 saddles from the same search were set against experiments, mostly for small molecules on silicon and metals, r²SCAN+rVV10's energy from the gas was off by 0.38 eV on average (70% of their mean size), and too low in 16. Against seven measured activation energies of eliminations from silanes, halodisilanes and germanes in the gas, r²SCAN+rVV10 with zero-point terms was off by 0.18 eV on average (8%), and missed our mark on the changes between like reactions (0.28 eV off, or about 100% of their mean size). On those molecules ωB97M-V (7%) and CCSD(T) (5%) met our marks. The highest step of one atom's removal didn't predict the measured activation energies of eight whole etches of Si and SiO₂, and missed our mark. Three of those, all by halogens or their atoms, had a stage for which no path to a stable product was found, and the other five were off by 0.8 eV on average (about 80%). These checks, and any counts of repeated searches, are from calculations in our DFT code, another code. The quickest 26 of 28 steps that were searched afresh in both codes had the same sort of outcome, though in one a search found only a part of the path. Their r²SCAN+rVV10 barriers and other energies differed by a mean 0.018 eV (under 2%), and by at most 0.05 eV but for two reaction energies (0.13 and 0.28 eV), whose searches probably found different products. The other 2 weren't compared. RPBE has no dispersion term, so can put a state that dispersion binds, as it does a large adsorbed molecule, far too high. The methods' agreement is therefore also counted without it. A value “on a cluster” is a hybrid's on the slab, corrected to the named method on a cluster that is cut from it, and so isn't independent of that hybrid's."], "members": [{"member": "to *GeH (a dimer bond)", "note": "Its own record lists a doubt.", "r²SCAN+rVV10": -1.17, "HSE06-D3(BJ)": -1.02, "rev-vdW-DF2": -1.07, "RPBE": -0.72, "ωB97M-V on a cluster": -1.2}, {"member": "to *Si (a back bond)", "note": "Its own record lists a doubt. It's to the lowest product found. The path's own is -0.61 eV in r²SCAN+rVV10. ", "r²SCAN+rVV10": -0.73, "HSE06-D3(BJ)": -0.54, "rev-vdW-DF2": -0.65, "RPBE": -0.3}], "agreement": {"margin": 0.03, "all methods but RPBE and ωB97M-V on a cluster": {"on_each_member's_sign": {"agree": 2, "disagree": 0}, "on_each_pair's_order": {"agree": 1, "disagree": 0}}, "all methods": {"on_each_member's_sign": {"agree": 2, "disagree": 0}, "on_each_pair's_order": {"agree": 1, "disagree": 0}}, "HSE06-D3(BJ) against r²SCAN+rVV10": {"on_each_member's_sign": {"agree": 2, "disagree": 0}, "on_each_pair's_order": {"agree": 1, "disagree": 0}, "mean_difference": 0.17, "mean_absolute_difference_as_percent_of_the_mean_size": 17.9, "mean_absolute_difference_in_changes_between_members_as_percent_of_their_mean_size": 9.1}, "rev-vdW-DF2 against r²SCAN+rVV10": {"on_each_member's_sign": {"agree": 2, "disagree": 0}, "on_each_pair's_order": {"agree": 1, "disagree": 0}, "mean_difference": 0.09, "mean_absolute_difference_as_percent_of_the_mean_size": 9.5, "mean_absolute_difference_in_changes_between_members_as_percent_of_their_mean_size": 4.5}, "RPBE against r²SCAN+rVV10": {"on_each_member's_sign": {"agree": 2, "disagree": 0}, "on_each_pair's_order": {"agree": 1, "disagree": 0}, "mean_difference": 0.44, "mean_absolute_difference_as_percent_of_the_mean_size": 46.3, "mean_absolute_difference_in_changes_between_members_as_percent_of_their_mean_size": 4.5}}}]}